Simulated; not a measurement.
{"formula": "Sr2Pd3AuZn4", "space_group": "P-4m2", "property": "electric field gradients and quadrupole couplings", "method": {"name": "r²SCAN", "program": "our DFT code", "known_error": "These runs use's own PAW data, which differ from the ground state's."}, "notes": ["The gradients are for atoms at rest. Vzz is the tensor's principal value of largest size. A coupling is the size of eQVzz/h, for the isotope's tabulated quadrupole moment Q (Stone, IAEA, INDC(NDS)-0833, 2021). A site's number counts its element's sites in the structure's order.", "Spin–orbit coupling is left out, which can move the gradients at and beside Au. In our tests it moved some heavy elements' by next to nothing, and Bi's in Bi₂Se₃ by over half."], "values": {"sites": {"Sr": {"Vzz_1e21_V_per_m2": 0.19, "asymmetry": 0.77, "isotope": "87Sr", "quadrupole_coupling_size_MHz": 1.42, "highest_NQR_line_MHz": 0.225}, "Pd1": {"Vzz_1e21_V_per_m2": 6.78, "asymmetry": 0.0, "isotope": "105Pd", "quadrupole_coupling_size_MHz": 108, "highest_NQR_line_MHz": 32.5}, "Pd2": {"Vzz_1e21_V_per_m2": -4.58, "asymmetry": 0.06, "isotope": "105Pd", "quadrupole_coupling_size_MHz": 73.1, "highest_NQR_line_MHz": 21.9}, "Au": {"Vzz_1e21_V_per_m2": 21.6, "asymmetry": 0.0, "Vzz_axis": "along c", "isotope": "197Au", "quadrupole_coupling_size_MHz": 286, "highest_NQR_line_MHz": 143}, "Zn1": {"Vzz_1e21_V_per_m2": 3.0, "asymmetry": 0.0, "isotope": "67Zn", "quadrupole_coupling_size_MHz": 8.84, "highest_NQR_line_MHz": 2.65}, "Zn2": {"Vzz_1e21_V_per_m2": 3.11, "asymmetry": 0.0, "isotope": "67Zn", "quadrupole_coupling_size_MHz": 9.17, "highest_NQR_line_MHz": 2.75}, "Zn3": {"Vzz_1e21_V_per_m2": -3.89, "asymmetry": 0.03, "isotope": "67Zn", "quadrupole_coupling_size_MHz": 11.5, "highest_NQR_line_MHz": 3.44}}}, "structure": {"cell": {"a": 4.449, "c": 10.145}, "sites": [["Sr", "2g", 0, 0.5, 0.2484], ["Pd", "1a", 0, 0, 0], ["Pd", "2g", 0, 0.5, 0.6208], ["Au", "1b", 0.5, 0.5, 0], ["Zn", "1c", 0.5, 0.5, 0.5], ["Zn", "1d", 0, 0, 0.5], ["Zn", "2g", 0, 0.5, 0.8694]], "relaxed_in": "r²SCAN", "starting_structure": "a calculated one from the Alexandria database"}, "ground_state": {"method": "r²SCAN", "program": "our DFT code", "energy_above_hull_meV_per_atom": 46, "magnetic_order": "none"}, "notes_on_the_results": {"notes": ["By Löwdin's projections in our DFT code, Au's d orbitals hold 9.74 electrons, and dxy + dx²−y² − (dxz + dyz)/2 − dz² is −0.01, with z along the axis of Vzz. These counts move charge from anions to cations, so they compare only between sites with like neighbours, and to about 0.03 electron. A positive imbalance makes Vzz more positive, but uneven p orbitals, which aren't counted, often outweigh it.", "The gradient at Pd1 and Pd2 is what is left of large parts that cancel. In our repeats of gradients over 0.3 × 10²¹ V/m² that passed our other checks, our DFT code's and VASP's sizes differed by over a quarter at 3 of 36 sites of Pd.", "The gradient at Au is less sure than the known error says. Those of linear gold(I) were 11 to 38% too small, and those of square-planar gold(III) up to 1.9 mm/s off, most of all where the measured one is near zero.", "At Sr, Pd1, Pd2, Zn1, Zn2 and Zn3, a coarser mesh of k-points may change the gradient by up to a quarter, or by 0.04 × 10²¹ V/m² where it is small."]}, "run_times": {"this_property": ["Our DFT code, r²SCAN single point with electric field gradients (10 atoms, 1,960 k-points): 3.4 min on 4 vCPUs (Intel Xeon).", "Our DFT code, r²SCAN single point with electric field gradients on a coarser k-mesh as a check (10 atoms, 968 k-points): 2.3 min on 4 vCPUs (Intel Xeon).", "Our DFT code, r²SCAN single point (10 atoms, 432 k-points): 47 s on 4 vCPUs (AMD EPYC).", "Together these used 26 vCPU-minutes."]}}